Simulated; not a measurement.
{"title": "GeH₂(g) → GeH₂*, at the two atoms of one dimer (bare Si and bare Si) on otherwise H-covered Si(001)-2×1", "sort": "addition to dangling bonds", "process": "epitaxy on Si from the vapour, or its doping, pretreatment or contamination", "equation": "GeH₂(g) → GeH₂*", "surface": "H-covered Si(001)-2×1: rows of dimers, eight to a cell. Each dangling bond bears H, except at the reacting site. The site is the two atoms of one dimer (Si and Si), which are bare. What it costs to uncover a site isn't counted. In the equation, * marks a group on the surface.", "molecules": ["germylene"], "series": [{"series": "addition to dangling bonds, as the reaction changes (crystal: Si; face: (001)-2×1; cover of the other sites: H; at the two atoms of one dimer (bare Si and bare Si))", "what_changes": "the reaction", "here": "GeH₂(g) → GeH₂*"}, {"series": "addition to dangling bonds, as the cover of the other sites changes (reaction: GeH₂(g) → GeH₂*; crystal: Si; face: (001)-2×1; at the two atoms of one dimer (bare Si and bare Si))", "what_changes": "the cover of the other sites", "here": "H"}, {"series": "addition to dangling bonds, as the crystal changes (reaction: GeH₂(g) → GeH₂*; face: (001)-2×1; cover of the other sites: H; site: the two atoms of one dimer)", "what_changes": "the crystal", "here": "Si, at the two atoms of one dimer (bare Si and bare Si)"}, {"series": "addition to dangling bonds, as the face changes (reaction: GeH₂(g) → GeH₂*; crystal: Si; cover of the other sites: H)", "what_changes": "the face", "here": "(001)-2×1, at the two atoms of one dimer (bare Si and bare Si)"}, {"series": "addition to dangling bonds, as the site's atoms change (reaction: GeH₂(g) → GeH₂*; crystal: Si; face: (001)-2×1; cover of the other sites: H; site: the two atoms of one dimer)", "what_changes": "the site's atoms", "here": "at the two atoms of one dimer (bare Si and bare Si)"}], "method": {"slab": "The slab has 7 atomic layers, and was built at the bulk's r²SCAN+rVV10 lattice constants. Its lowest two layers are held, as is the underside's ending of H. The top's reconstruction and cover were chosen, and weren't tested against others. For this record DFT relaxed all but the 64 held atoms of the slab's 158 (Si₁₁₂H₄₆), in a periodic cell of 15.37 by 15.37 Å at 90° (2.36 nm²) that is 25 Å high.", "dft": "Plane-wave PAW DFT in our DFT code, with a cutoff of 510 eV (around which the plane waves fade out), the single k-point (0.25, 0.25), Gaussian smearing of 0.02 eV and a dipole correction. Each gas is one molecule in a box, at the same cutoff. Structures were converged on r²SCAN+rVV10's own forces, to 0.03 eV/Å unless a doubt says otherwise, by our optimiser, in which a learned potential only chooses the next point. Each energy is then a single point with a search for lower electronic states, magnetic ones included. The values in HSE06-D3(BJ), rev-vdW-DF2 and RPBE are such single points on r²SCAN+rVV10's structures, and not those methods' own minima or saddles. RPBE has no dispersion term, so can put a state that dispersion binds, as it does a large adsorbed molecule, far too high.", "search": "Paths were searched with the potential PET-MAD (PET-MAD-S 1.6, learned from r²SCAN without spin), with D3(BJ) added. From 1 choice of reacting atoms it relaxed 112 poses with the bonds half made, tried to climb from 5 of them to saddles, and drove the bonds from 10 other starts, and found 12 paths, repeats included. One of the lowest paths was then tried in DFT. A lower path, or another reaction altogether, may exist. Any barrier between the gas and the path's start wasn't searched for in DFT.", "clusters": "A value “on a cluster” is the slab's in HSE06-D3(BJ), plus the named method's less HSE06-D3(BJ)'s on H14GeSi9, which is cut from each structure around the reacting atoms, with H on its 12 cut bonds. A gas is its own cluster. Those runs are our DFT code's, all-electron and scalar-relativistic, with the functionals in x2c-TZVPPall with added diffuse functions, and with no counterpoise correction. CCSD(T) is on restricted Hartree–Fock orbitals, with a frozen core and frozen natural orbitals, in x2c-TZVPPall, and MP2 adds the step to x2c-QZVPPall with diffuse functions, without extrapolating. Whatever the cluster leaves out, such as most of a molecule's binding by dispersion, stays the hybrid's. As a test of the cut, the change from r²SCAN+rVV10 to HSE06-D3(BJ) in the reaction energy differs by 0.01 eV between cluster and slab, or 0% of that value.", "zero_point_terms": "They are harmonic, from the vibrations of 9 atoms at and around the reacting bonds, with all the others held. Each is for r²SCAN+rVV10's own states, and needn't suit a method whose value is between others."}, "known_errors": ["This sort of step missed our check against measurements. Against the measured activation energy of acetylene's sticking on Si(001), with zero-point terms added and the lowest of our mechanisms, r²SCAN+rVV10 was 0.50 eV too low (311% of its size). On the same structures the error was 0.48 eV (302%) in HSE06-D3(BJ), 0.41 eV (255%) in rev-vdW-DF2, 0.01 eV (6%) in RPBE. An apparent activation energy of sticking is only a rough measure of the saddle's energy from the gas.", "In 94 random steps of this kind, a second search with two to four times the tries found a path more than 0.1 eV lower, or one with no barrier, in 6, where barriers averaged 1.0 eV. Six slower ones hadn't ended, and neither search can find a mechanism that wasn't among its routes.", "On our structures, mostly of non-metals, VASP's single points repeated 133 of r²SCAN+rVV10's barriers to 0.008 eV on average (1% of their mean size), and 159 reaction energies to 0.012 eV (1%). A finer k-mesh moved such values by under 0.01 eV on average (under 1%), and by 0.17 eV at most.", "Energies are electronic ones, extrapolated to no smearing, with no zero-point, thermal or entropy terms and no spin–orbit coupling. They hold for this slab and coverage, and the slab's size wasn't varied for this case."], "reacting_bonds": {"site_and_mechanism": "the Ge atom bridges the two sites", "bonds_to_form": ["Ge159–Si11", "Ge159–Si12"]}, "outcome": "No barrier was found along this path. DFT followed it downhill to the reacted state. It starts 0.51 eV below the reactants apart, with the gas's nearest atom 3.6 Å from one of the surface's. The gas can also stay whole, as the adsorbed complex, and the barrier from that is unknown.", "values": [{"quantity": "barrier from the path's start to its end", "definition": "No saddle was found, in r²SCAN+rVV10. The other methods didn't test that.", "eV": {"r²SCAN+rVV10": 0.0}}, {"quantity": "adsorption energy, with a bond of the step's already formed", "definition": "The energy of the adsorbed complex less that of the reactants apart. In that state Si12–Ge159 formed already, so the step has begun. Only places near the reacting sites were searched.", "eV": {"r²SCAN+rVV10": -2.11, "CCSD(T) on a cluster": null, "HSE06-D3(BJ)": -2.09, "rev-vdW-DF2": -1.63, "RPBE": -1.31, "ωB97M-V on a cluster": null}, "agreement": "The slab's 3 methods with dispersion agree on the sign, and span 0.48 eV, or 23% of r²SCAN+rVV10's value. RPBE, without dispersion, has the same sign as r²SCAN+rVV10.", "zero_point_term_to_add_eV": {"r²SCAN+rVV10": 0.1}}, {"quantity": "reaction energy", "definition": "The energy of the path's end less that of the reactants apart. It's negative where the step releases energy. The product is the minimum in which this path ends, and may not be the lowest.", "eV": {"r²SCAN+rVV10": -3.23, "CCSD(T) on a cluster": -2.99, "HSE06-D3(BJ)": -3.18, "rev-vdW-DF2": -2.78, "RPBE": -2.4, "ωB97M-V on a cluster": -2.91}, "agreement": "The slab's 3 methods with dispersion agree on the sign, and span 0.45 eV, or 14% of r²SCAN+rVV10's value. RPBE, without dispersion, has the same sign as r²SCAN+rVV10.", "zero_point_term_to_add_eV": {"r²SCAN+rVV10": 0.14}}], "notes": ["CCSD(T) on a cluster gave no energy for the adsorbed complex. A closed shell or a doublet on the cluster can't stand for the slab's spin.", "HSE06-D3(BJ)'s values, and those on a cluster that build on them, are less sure, since the program warned of the surface before the step (dispersion reference change).", "ωB97M-V on a cluster gave no energy for the adsorbed complex. A closed shell or a doublet on the cluster can't stand for the slab's spin."], "states": {"about": "All of these are r²SCAN+rVV10's, unless a key names another method. An atom's number is its place in the cell, and a bonded neighbour is any atom within about 1.3 times the sum of the covalent radii, which at a saddle can be a mere contact. Energies count from the surface before the step, with any arriving gas far away. Stiff vibrations are the harmonic ones above 1300 cm⁻¹, of the atoms around the reacting bonds alone. Bader's charges are left out where their basins were doubtful, and on a slab with covalent bonds between like atoms, where their signs can mislead. Löwdin's are on another scale, and are too positive by the electrons that their orbitals miss, as their mean shows. Atoms' moments are Hirshfeld's. A slab's gap and edges are those of the whole thin slab at its k-points, surface states and underside included, so they aren't the material's own. Those points omit Γ, so they can overstate even the slab's gap, and serve only to compare states. Where a molecule has no bound empty level, its LUMO is a state of its box. The dipole is the whole cell's, and is positive where its positive end is on top.", "in_order": [{"state": "the surface before the step", "is": "a minimum", "bonded_neighbours_Å": {"Si11": "Si12 2.30, Si23 2.38, Si27 2.38", "Si12": "Si11 2.30, Si28 2.33, Si24 2.33"}, "loewdin_charges_e": {"Si11": -0.14, "Si12": 0.22, "mean of all atoms": 0.04}, "gap_eV": {"r²SCAN+rVV10": 1.17, "HSE06-D3(BJ)": 1.56}, "band_edges_from_the_vacuum_eV": {"r²SCAN+rVV10": {"highest_filled": -5.15, "lowest_empty": -3.97}, "HSE06-D3(BJ)": {"highest_filled": -5.33, "lowest_empty": -3.77}}, "dipole_e_Å": 0.14}, {"state": "the arriving gas", "is": "a molecule of GeH₂", "stiff_vibrations_per_cm": [1905, 1916], "bonded_neighbours_Å": {"Ge159": "H160 1.59, H161 1.59"}, "loewdin_charges_e": {"Ge159": 0.25, "mean of all atoms": 0.04}, "homo_lumo_gap_eV": {"r²SCAN+rVV10": 2.47, "HSE06-D3(BJ)": 3.18}}, {"state": "the adsorbed complex", "is": "a minimum off the path, the lowest that was found with the gas whole, which may lie at another site", "energy_eV": -2.11, "lengths_Å": {"Ge159–Si12": 2.37, "Ge159–Si28": 3.86}, "stiff_vibrations_per_cm": [2052, 2087], "bonded_neighbours_Å": {"Si12": "Si28 2.36, Si24 2.36, Si11 2.40, Ge159 2.37", "Si28": "Si43 2.34, Si12 2.36, Si16 2.36, Si44 2.38", "Ge159": "H160 1.54, H161 1.54, Si12 2.37"}, "loewdin_charges_e": {"Si12": 0.06, "Si28": 0.03, "Ge159": 0.12, "mean of all atoms": 0.04}, "moments_muB": {"cell": 0.0, "Ge159": 0.71, "Si11": -0.59}, "gap_eV": {"r²SCAN+rVV10": 1.24, "HSE06-D3(BJ)": 1.56}, "dipole_e_Å": 0.17}, {"state": "the path's start", "is": "no minimum, but the point from which DFT's free relaxation began, as the potential's search placed it", "energy_eV": -0.51, "lengths_Å": {"Ge159–Si11": 3.65, "Ge159–Si12": 4.21}}, {"state": "the path's end", "is": "a minimum", "energy_eV": -3.23, "lengths_Å": {"Ge159–Si11": 2.38, "Ge159–Si12": 2.38}, "stiff_vibrations_per_cm": [2099, 2130], "bonded_neighbours_Å": {"Si11": "Si23 2.34, Si27 2.34, Si12 2.42, Ge159 2.38", "Si12": "Si24 2.34, Si28 2.34, Si11 2.42, Ge159 2.38", "Ge159": "H161 1.52, H160 1.52, Si11 2.38, Si12 2.38"}, "loewdin_charges_e": {"Si11": 0.01, "Si12": 0.01, "Ge159": 0.18, "mean of all atoms": 0.04}, "gap_eV": {"r²SCAN+rVV10": 1.91, "HSE06-D3(BJ)": 2.33}, "dipole_e_Å": 0.29}]}, "structures": {"about": "Positions in Å of the reacting groups and the atoms that hold them, with the vacuum along +z. The slab is periodic in its plane, so two bonded atoms may be printed a cell apart. The minima and saddles are r²SCAN+rVV10's.", "the path's start": "Si11 8.32 7.68 15.33; Si12 10.53 7.69 14.62; Si23 7.82 5.83 13.87; Si24 11.45 5.72 13.78; Si27 7.82 9.54 13.88; Si28 11.45 9.66 13.78; Ge159 9.63 7.63 18.73; H160 8.78 6.31 18.91; H161 8.42 8.56 19.12", "the path's end": "Si11 8.40 7.69 14.89; Si12 10.82 7.69 14.89; Si23 7.79 5.73 13.77; Si24 11.43 5.73 13.77; Si27 7.79 9.65 13.77; Si28 11.43 9.65 13.77; Ge159 9.61 7.68 16.93; H160 9.61 6.39 17.76; H161 9.61 8.93 17.80"}, "run_times": ["relaxations with the learned potential PET-MAD and D3(BJ) (158 atoms): 36 s on 8 vCPUs (Intel Xeon).", "search for the step's paths with the learned potential PET-MAD and D3(BJ) (161 atoms): 639 s on 16 vCPUs (AMD EPYC).", "r²SCAN+rVV10 relaxation in our DFT code, with the learned potential PET-MAD choosing the steps, 4 runs (158 to 161 atoms): 59 to 1,326 s each on 16 vCPUs (AMD EPYC, Intel Xeon).", "r²SCAN+rVV10 single point in our DFT code, with a search for lower electronic states, 6 runs (158 to 161 atoms): 126 to 932 s each on 16 vCPUs (AMD EPYC, Intel Xeon).", "r²SCAN+rVV10 relaxation of a molecule in our DFT code, with the learned potential PET-MAD choosing the steps (3 atoms): 18 s on 8 vCPUs (AMD EPYC).", "r²SCAN+rVV10 single point of a molecule in our DFT code, with a search for lower electronic states (3 atoms): 21 s on 8 vCPUs (AMD EPYC).", "r²SCAN+rVV10 search for saddles and their ends in our DFT code, with the learned potential PET-MAD choosing the steps (161 atoms): 250 s on 16 vCPUs (AMD EPYC).", "rev-vdW-DF2 single point of a molecule in our DFT code, with a search for lower electronic states (3 atoms): 18 s on 8 vCPUs (AMD EPYC).", "RPBE single point of a molecule in our DFT code, with a search for lower electronic states (3 atoms): 14 s on 8 vCPUs (AMD EPYC).", "HSE06-D3(BJ) single point of a molecule in our DFT code, with a search for lower electronic states (3 atoms): 18 s on 8 vCPUs (AMD EPYC).", "rev-vdW-DF2 single point in our DFT code, with a search for lower electronic states (158 atoms): 59 s on 16 vCPUs (AMD EPYC).", "RPBE single point in our DFT code, with a search for lower electronic states (158 atoms): 40 s on 16 vCPUs (AMD EPYC).", "HSE06-D3(BJ) single point in our DFT code, with a search for lower electronic states (158 atoms): 22 s on one H200.", "rev-vdW-DF2 single points on 2 structures in our DFT code, with a search for lower electronic states (161 atoms): 293 s on 16 vCPUs (AMD EPYC).", "RPBE single points on 2 structures in our DFT code, with a search for lower electronic states (161 atoms): 215 s on 16 vCPUs (Intel Xeon).", "HSE06-D3(BJ) single points on 2 structures in our DFT code, with a search for lower electronic states (161 atoms): 1,596 s on 16 vCPUs (AMD EPYC).", "r²SCAN+rVV10 force constants by finite differences in our DFT code, 3 runs (158 to 161 atoms): 404 to 3,262 s each on 16 vCPUs (AMD EPYC, Intel Xeon).", "r²SCAN+rVV10 force constants by finite differences in our DFT code (3 atoms): 59 s on 8 vCPUs (Intel Xeon).", "single points of a molecule or a capped cluster in HSE06-D3(BJ), ωB97M-V, r²SCAN+rVV10, in a triple-zeta basis, in our DFT code, 3 runs (3 to 24 atoms): 6 to 49 s each on 8 vCPUs (AMD EPYC, AMD EPYC 9755, Intel Xeon).", "CCSD(T) of a molecule or a capped cluster in a triple-zeta basis, with MP2 in a quadruple-zeta one, in our DFT code, 2 runs (21 to 24 atoms): 63 to 197 s each on 32 vCPUs (AMD EPYC, Intel Xeon).", "CCSD(T) of a molecule or a capped cluster in a triple-zeta basis, with MP2 in a quadruple-zeta one, in our DFT code (3 atoms): 8 s on 8 vCPUs (Intel Xeon)."]}